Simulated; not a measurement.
{"formula": "Sr4V3O10", "space_group": "Immm", "property": "core-level shift in X-ray photoemission", "of": {"line": "V 2p", "reference": "vanadium, in space group 229"}, "method": {"name": "r²SCAN without a U or spin–orbit coupling, with a core electron lifted to the Fermi level on one atom in a supercell of 102 atoms, and the valence electrons relaxed (ΔSCF). Our own script subtracts the reference crystal's result", "program": "VASP 6.6.1", "known_error": "Our only tests on magnets were ten lines of Fe, Co, Ni, NiO, Co₃Sn₂S₂, CuBi₂O₄ and VN (to which r²SCAN gives moments), of which divalent Cu's lay 1.5 eV below the measured one, and the others from 0.7 below to 0.4 above, while in ionic oxides without moments most lines were about 1 eV too high."}, "notes": ["A positive shift is a higher binding energy than the reference's. The initial-state part is from the level's depth in the ground state, and the screening part is positive where the hole is screened less well than in the reference. Satellites, vibrations and surfaces are left out.", "The level's depth is from the crystal's own cell, and the screening part from two runs of the supercell with the same settings, with the hole and without. There the hole's atom is a species of its own, and the others may have softer PAW files.", "The reference was calculated at its measured structure.", "The remaining notes are on the crystal's structure and ground state.", "r²SCAN+U can choose the wrong magnetic order, or give one to a crystal that really has none.", "A U can give moments to a compound with one d electron that really has none, as it does the metal SrVO₃, and VO₂, whose ions really pair.", "With a U, an order of the d orbitals can distort a crystal far more than it really does."], "caution": "Some of these results are doubtful; see the notes after them.", "structure": {"cell": {"a": 3.845, "b": 3.898, "c": 27.657}, "sites": [["Sr", "4i", 0, 0, 0.2988], ["Sr", "4i", 0, 0, 0.4307], ["V", "2a", 0, 0, 0], ["V", "4i", 0, 0, 0.1389], ["O", "2b", 0, 0.5, 0.5], ["O", "2d", 0.5, 0, 0.5], ["O", "4i", 0, 0, 0.0718], ["O", "4i", 0, 0, 0.2078], ["O", "4j", 0.5, 0, 0.1389], ["O", "4j", 0.5, 0, 0.3609]], "relaxed_in": "r²SCAN+U (U = 1 eV on V)", "starting_structure": "a calculated one from the Materials Project"}, "values": {"binding_energy_shift_eV": null, "counted_from": "the Fermi level", "reference_counted_from": "the Fermi level"}, "ground_state": {"method": "r²SCAN+U", "program": "our DFT code", "energy_above_hull_meV_per_atom": 10, "magnetic_order": "antiferromagnetic", "kind_of_order_is_decided_in_this_method": false}, "notes_on_the_results": {"notes": ["A magnetic oxide or halide that has no gap here may be a false metal, whose orbitals can rearrange throughout the supercell once the hole lowers the symmetry, and so make the hole too cheap. In a cell of 34 atoms a hole's cost differs by 1.14 eV, for that reason or another, so these numbers aren't counted as this crystal's values.", "These are the figures that aren't counted. V1: 513.70 eV, which is 1.60 higher than in vanadium: +1.89 from the level's depth in the ground state, and −0.29 from the screening of the hole. V2: 513.35 eV, which is 1.25 higher than in vanadium: +2.61 from the level's depth in the ground state, and −1.36 from the screening of the hole.", "The spins were started in the crystal's antiferromagnetic order, but without its U. The reference, vanadium, is calculated with no moments allowed, so any shift includes what the moments themselves do. The calculated moment on V, if it is real, would split the line into a multiplet. That is left out, since the level is averaged over both spins, so a spectrum's tallest peak may lie elsewhere. The hole changes its atom's valence moment from 0.6 to 2.1 μB at V2. A real line then has satellites, and this is the energy of its best screened part.", "The remaining notes are on the crystal's structure and ground state.", "The crystal's structure is within 0.1 Å of space group I4/mmm.", "The crystal's relaxation began in space group I4/mmm with 17 atoms in the primitive cell, and didn't keep that symmetry.", "The magnetic order is undecided, since the states that were compared may fill their orbitals differently.", "The crystal comes out as a metal with its U, which suits insulators: a U favours moments, and an order of charges or orbitals that would open a gap can be missed."]}, "run_times": {"this_property": ["VASP, r²SCAN ground state with its core levels, 2 runs: 14 s (1 atom, 25×25×25 k-mesh) and 77 min (34 atoms, 225 k-points, spin-polarised) on 16 vCPUs (AMD EPYC).", "VASP, r²SCAN ΔSCF core-level binding energy from a ground state and a core-hole run, 5 runs: from 2.9 min (27 atoms, 4×4×4 k-mesh) to 3.7 h (102 atoms, 20 k-points, spin-polarised) on 16 vCPUs (AMD EPYC), summing to 6.7 h.", "Together these used 128 vCPU-hours.", "Its runs, timed or not, include those on its reference."]}}